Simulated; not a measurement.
{"material": "Pm-3m LuPd(110) on I4/mcm W₅Si₃(110)", "family": "joints between two conductors", "design": {"substrate": "W5Si3", "film": "LuPd", "fit": 1}, "method": "One abrupt interface between two stoichiometric slabs in vacuum, at 0 K, with the film strained to the substrate. Indices are on the axes of each space group's standard setting. Each crystal was relaxed beforehand in r²SCAN+rVV10 in VASP. The learned potential PET-MAD ranked its faces and endings, and with D3 chose the arrangement, and but for magnetic metals and some other magnets set the film's thinning and inner displacements and each slab's far face, which DFT holds as they are. r²SCAN+rVV10 in our DFT code (PAW, 480 eV, dipole correction) relaxed up to 6 Å on each side of the interface, and the same atoms of each slab alone, for up to three pairs of endings. The values are those of the pair with the highest work of separation less the cost of its two cuts, which is the potential's less what the bare slabs gain in DFT.", "check_against_measurements": {"summary": "The works were compared with published values for 30 pairs. The 6 pairs of solid elements, whose values rest on estimated surface energies, were 0.27 J/m² off (root mean square), but the 24 of a metal on a carbide, nitride or boride, mostly measured as liquid drops and then raised by 28% (the median by which the solid metals' calculated surface energies exceed their liquids' measured surface tensions), were 1.3 J/m² too high on average, and their differences hardly beat predicting none (1.15 against 1.26 J/m²). The work functions of 41 faces, nearly all of elements, were 0.31 eV off, and 0.11 eV too low on average. Works between other compounds, and the distance, are unchecked. About a fifth of the library was added after this comparison: most of its magnets, ordered alloys and semimetals, every crystal of over 24 atoms, and those with Pr, Nd or a noble gas.", "properties": {"work of separation": {"bar": "missed, with an error in a change of 1.18 J/m², against a bar of 0.45 and 1.44 for predicting no change", "least_change_taken_as_resolved": "1.45 J/m²"}, "contact potential": {"bar": "missed, with an error in a change of 0.41 eV, against a bar of 0.30 and 0.82 for predicting no change", "least_change_taken_as_resolved": "0.45 eV"}}}, "known_limit": "Where our DFT code holds a lanthanide's 4f shell in the core, it uses pslibrary's PAW files with an added f projector. That projector was set by agreement with VASP, so a repeat in VASP isn't wholly independent.", "warnings": ["The 4f electrons of Lu are held in the core, as for a trivalent atom, by pslibrary's PAW files with an added f projector that was set by agreement with VASP.", "Nothing tests how far the two crystals would react in time, or whether this interface could be grown. Other faces, endings or oxygen contents can give very different values."], "substrate": {"formula": "W5Si3", "space_group": "I4/mcm", "lattice_lengths_A": [9.595, 9.595, 4.925], "face": "(110)", "cells_in_the_ending": 1, "outer_planes_before_relaxing": "W₂Si, W₂ at 1.0 Å, W₂Si₂ at 2.4 Å", "on_the_relaxed_bare_face": "each element's outermost atom lies at a depth of 0.0 Å for Si and 0.3 Å for W", "bare_work_function_eV": 4.7}, "film": {"formula": "LuPd", "space_group": "Pm-3m", "lattice_lengths_A": [3.395, 3.395, 3.395], "face": "(110)", "cells_in_the_ending": 1, "outer_planes_before_relaxing": "LuPd, LuPd at 2.4 Å", "on_the_relaxed_bare_face": "each element's outermost atom lies at a depth of 0.0 Å for Lu and 0.2 Å for Pd", "note": "The lattice lengths are the unstrained crystal's, and the bare levels the strained film's.", "bare_work_function_eV": 3.53}, "fit": "4 cells of LuPd(110) on 2 of W₅Si₃(110), with [1-10] along [001], in 66.8 Å² and 104 atoms; the film is strained by +2.6% and −0.1% in the plane and −1.1% along its normal", "values": {"work_of_separation_J_per_m2": 3.3, "shortest_distance_across_A": 2.68, "contact_potential_eV": -1.17}, "standard_errors": {}, "definitions": {"work_of_separation_J_per_m2": "The energy to part the interface into two relaxed slabs, with the film still strained.", "shortest_distance_across_A": "The shortest distance between an atom of the substrate and one of the film.", "contact_potential_eV": "The film's work function less the substrate's, on the bare faces that join."}, "search": ["the learned potential PET-MAD, with D3's dispersion, relaxed 30 placings of 3 pairs of endings, and has a work of separation of 3.49 J/m² for this one", "W₅Si₃ ends, before relaxing and in one cell of its face, in W₂Si, W₂ at 1.0 Å, W₂Si₂ at 2.4 Å", "LuPd ends, before relaxing and in one cell of its face, in LuPd, LuPd at 2.4 Å"], "other_endings": ["in the same DFT with W₅Si₃ ending in Si, W₂Si at 1.0 Å, W₂ at 2.0 Å (the cut goes through a plane of Si₂, and leaves it partly filled, with Si), which ranks 0.40 J/m² behind: contact potential −1.44 eV and work of separation 2.96 J/m², with a bare work function of 4.97 eV for W₅Si₃ and Pd–Si nearest across (its joined cell's furthest atom, of Pd, moved 0.87 Å)", "in the same DFT with W₅Si₃ ending in Si₂, W₂Si at 1.0 Å, W₂ at 2.0 Å, which ranks 0.45 J/m² behind: contact potential −1.30 eV and work of separation 2.86 J/m², with a bare work function of 4.83 eV for W₅Si₃ and Pd–Si nearest across (its joined cell's furthest atom, of Pd, moved 0.26 Å)"], "bonding": "shortest distance across 2.68 Å (Pd–Si, the film's atom first); contacts within 1.17 times their covalent radii and 0.7 Å of both atoms' shortest: Pd–Si 3.0 per nm² at 2.68–2.69 Å, Pd–W 18.0 per nm² at 2.81–3.00 Å, Lu–Si 6.0 per nm² at 2.86–2.94 Å, Lu–W 12.0 per nm² at 2.89–3.29 Å", "structure": {"cell_A": [[4.925, 0.0, 0.0], [0.0, 13.57, 0.0], [0.0, 0.0, 38.4]], "symbols": "Si Si W W Si W W W W Si Si W W Si W W Si Si W W Si W W W W Si Si W W Si W W Si Si W W Si W W W W Si Si W W Si W W Si Si W W Si W W W W Si Si W W Si W W Lu Pd Lu Pd Lu Pd Lu Pd Lu Pd Lu Pd Lu Pd Lu Pd Lu Pd Lu Pd Lu Pd Lu Pd Lu Pd Lu Pd Lu Pd Lu Pd Lu Pd Lu Pd Lu Pd Lu Pd", "substrate_atoms": 64, "positions_from_the_learned_potential_A": [[1.23, 0.01, 7.13], [3.69, 0.0, 7.14], [4.92, 4.76, 8.25], [0.0, 2.03, 8.25], [2.46, 3.39, 8.23], [2.46, 1.05, 9.19], [2.46, 5.73, 9.19], [1.23, 3.39, 10.62], [3.7, 3.39, 10.62], [0.0, 5.69, 10.58], [0.0, 1.1, 10.58], [2.47, 5.78, 11.94], [2.46, 1.0, 11.94], [2.46, 3.39, 12.86], [4.93, 2.03, 12.97], [4.93, 4.76, 12.97], [3.69, 0.0, 13.98], [1.23, 0.0, 13.98], [2.44, 4.75, 14.97], [2.45, 2.03, 14.97], [4.91, 3.39, 15.08], [4.92, 1.01, 16.01], [4.91, 5.77, 16.01], [3.66, 3.39, 17.34], [1.18, 3.39, 17.38], [2.43, 5.68, 17.33], [2.44, 1.09, 17.33], [4.82, 5.8, 18.78], [4.85, 0.98, 18.75], [4.78, 3.37, 19.74], [2.31, 2.06, 19.59], [2.28, 4.78, 19.62], [3.69, 6.79, 7.13], [1.23, 6.79, 7.14], [2.46, 11.55, 8.25], [2.46, 8.81, 8.25], [4.92, 10.18, 8.23], [4.93, 7.84, 9.19], [0.0, 12.52, 9.19], [3.69, 10.18, 10.62], [1.23, 10.18, 10.62], [2.47, 12.47, 10.58], [2.46, 7.88, 10.58], [0.0, 12.57, 11.94], [0.0, 7.78, 11.94], [4.93, 10.18, 12.86], [2.46, 8.81, 12.97], [2.46, 11.54, 12.97], [1.23, 6.78, 13.98], [3.69, 6.78, 13.98], [0.02, 11.54, 14.97], [0.02, 8.82, 14.97], [2.48, 10.18, 15.08], [2.47, 7.79, 16.01], [2.48, 12.56, 16.02], [1.29, 10.17, 17.38], [3.74, 10.18, 17.33], [0.04, 12.47, 17.33], [0.02, 7.87, 17.33], [2.58, 12.58, 18.79], [2.54, 7.76, 18.75], [2.62, 10.15, 19.73], [0.16, 8.84, 19.59], [0.2, 11.57, 19.62], [3.68, 8.37, 31.27], [1.21, 10.06, 31.05], [1.22, 8.36, 28.85], [3.69, 10.06, 28.97], [3.7, 8.36, 26.52], [1.23, 10.06, 26.52], [1.11, 8.34, 24.15], [3.53, 10.05, 24.13], [3.37, 8.3, 21.84], [1.03, 10.05, 21.92], [3.68, 11.76, 31.27], [1.21, 13.46, 31.05], [1.22, 11.76, 28.85], [3.69, 13.45, 28.97], [3.7, 11.76, 26.52], [1.23, 13.45, 26.52], [1.09, 11.79, 24.15], [3.67, 13.45, 24.24], [3.35, 11.83, 21.87], [1.3, 0.02, 21.37], [3.68, 1.58, 31.27], [1.21, 3.28, 31.05], [1.22, 1.58, 28.85], [3.69, 3.28, 28.97], [3.7, 1.58, 26.52], [1.23, 3.27, 26.52], [1.35, 1.55, 24.15], [3.85, 3.27, 24.13], [4.01, 1.51, 21.83], [1.43, 3.25, 21.92], [3.68, 4.98, 31.27], [1.21, 6.67, 31.05], [1.22, 4.97, 28.85], [3.69, 6.67, 28.97], [3.7, 4.97, 26.52], [1.23, 6.67, 26.52], [1.37, 5.0, 24.15], [3.7, 6.67, 24.24], [4.04, 5.05, 21.87], [1.17, 6.81, 21.37]], "relaxed_positions_A": [[1.23, 0.01, 7.13], [3.69, 0.0, 7.14], [4.92, 4.76, 8.25], [0.0, 2.03, 8.25], [2.46, 3.39, 8.23], [2.46, 1.05, 9.19], [2.46, 5.73, 9.19], [1.23, 3.39, 10.62], [3.7, 3.39, 10.62], [0.0, 5.69, 10.58], [0.0, 1.1, 10.58], [2.47, 5.78, 11.94], [2.46, 1.0, 11.94], [2.46, 3.39, 12.86], [4.93, 2.03, 12.97], [4.93, 4.76, 12.97], [3.69, 0.0, 13.98], [1.23, 0.0, 13.98], [2.44, 4.76, 14.98], [2.45, 2.03, 14.99], [4.91, 3.39, 15.08], [4.92, 1.01, 16.03], [4.91, 5.77, 16.03], [3.65, 3.39, 17.34], [1.17, 3.39, 17.38], [2.45, 5.68, 17.34], [2.44, 1.09, 17.34], [4.85, 5.82, 18.8], [4.87, 0.95, 18.79], [4.75, 3.37, 19.72], [2.3, 2.07, 19.6], [2.27, 4.75, 19.63], [3.69, 6.79, 7.13], [1.23, 6.79, 7.14], [2.46, 11.55, 8.25], [2.46, 8.81, 8.25], [4.92, 10.18, 8.23], [4.93, 7.84, 9.19], [0.0, 12.52, 9.19], [3.69, 10.18, 10.62], [1.23, 10.18, 10.62], [2.47, 12.47, 10.58], [2.46, 7.88, 10.58], [0.0, 12.57, 11.94], [0.0, 7.78, 11.94], [4.93, 10.18, 12.86], [2.46, 8.81, 12.97], [2.46, 11.54, 12.97], [1.23, 6.78, 13.98], [3.69, 6.78, 13.98], [0.02, 11.54, 14.98], [0.02, 8.81, 14.99], [2.48, 10.18, 15.08], [2.47, 7.79, 16.03], [2.48, 12.56, 16.03], [1.3, 10.18, 17.38], [3.74, 10.17, 17.34], [0.02, 12.46, 17.34], [0.02, 7.88, 17.34], [2.54, 12.61, 18.8], [2.52, 7.74, 18.78], [2.63, 10.16, 19.72], [0.16, 8.86, 19.6], [0.19, 11.53, 19.63], [3.68, 8.38, 31.3], [1.21, 10.08, 31.09], [1.22, 8.38, 28.89], [3.68, 10.07, 29.01], [3.69, 8.38, 26.56], [1.23, 10.07, 26.56], [1.1, 8.35, 24.18], [3.47, 10.09, 24.17], [3.41, 8.33, 21.89], [1.13, 10.05, 21.95], [3.68, 11.77, 31.3], [1.21, 13.47, 31.09], [1.22, 11.77, 28.89], [3.68, 13.47, 29.01], [3.69, 11.77, 26.56], [1.23, 13.46, 26.56], [1.07, 11.78, 24.18], [3.67, 13.46, 24.28], [3.35, 11.88, 21.9], [1.27, 0.04, 21.32], [3.68, 1.6, 31.3], [1.21, 3.29, 31.09], [1.22, 1.59, 28.89], [3.68, 3.29, 29.01], [3.69, 1.59, 26.56], [1.23, 3.29, 26.56], [1.36, 1.57, 24.18], [3.91, 3.31, 24.17], [3.98, 1.55, 21.89], [1.33, 3.26, 21.95], [3.68, 4.99, 31.3], [1.21, 6.68, 31.09], [1.22, 4.98, 28.89], [3.68, 6.68, 29.01], [3.69, 4.98, 26.56], [1.23, 6.68, 26.56], [1.4, 4.99, 24.18], [3.71, 6.68, 24.28], [4.04, 5.09, 21.9], [1.19, 6.82, 21.32]], "largest_force_eV_per_A": 0.055}, "run_times": ["structure search with the learned potential PET-MAD and D3 (104 atoms): 177 s on 16 vCPUs (AMD EPYC).", "r²SCAN+rVV10 relaxation of a slab in our DFT code, 4 runs (40 to 104 atoms): 170 to 1,686 s each on 16 vCPUs (Intel Xeon).", "r²SCAN+rVV10 single point of a slab in our DFT code, 4 runs (40 to 104 atoms): 221 to 3,168 s each on 16 vCPUs (Intel Xeon).", "r²SCAN+rVV10 relaxation of a slab in our DFT code, 3 runs (64 atoms): 85 to 224 s each on 16 vCPUs (AMD EPYC, Intel Xeon).", "r²SCAN+rVV10 single point of a slab in our DFT code, 3 runs (64 atoms): 80 to 190 s each on 16 vCPUs (AMD EPYC, Intel Xeon)."]}